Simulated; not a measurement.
{"formula": "BaCa2MgPt", "space_group": "P4/mmm", "property": "magnetic moments under pressure", "method": {"name": "r²SCAN, from cells of slightly less and more volume with the shape and atoms relaxed, at 0 K", "program": "dft", "known_error": "In our tests of r²SCAN on three strongly magnetic metals, the net moment's fall with pressure was within 12% of the measured one in two of them, but three times too small in YFe₂, and in 29 crystals whose d ln m/d ln V was 1 or more, another meta-GGA found no magnetic order in half, and typically differed by a factor of two in the rest."}, "notes": ["The values leave out spin–orbit coupling.", "The remaining notes are on the crystal's structure and ground state.", "r²SCAN can give a metal moments that are too large, or that the real one lacks, and can choose the wrong order."], "structure": {"cell": {"a": 5.628, "c": 5.373}, "sites": [["Ba", "1a", 0, 0, 0], ["Ca", "2e", 0, 0.5, 0.5], ["Mg", "1c", 0.5, 0.5, 0], ["Pt", "1d", 0.5, 0.5, 0.5]], "relaxed_in": "r²SCAN", "starting_structure": "a calculated one from the Alexandria database"}, "values": {"log_moment_slope_with_log_volume": 0.26, "hydrostatic_bulk_modulus_GPa": 32.3}, "ground_state": {"method": "r²SCAN", "program": "dft", "energy_above_hull_meV_per_atom": 81, "magnetic_order": "ferromagnetic"}, "notes_on_the_results": {"notes": ["With 2% less and more volume (steps of 0.02 in ln V), and the shape and atoms relaxed, in the same magnetic order, the pressure changes by +0.67 and −0.62 GPa, which is a bulk modulus of 32.3 GPa. Each 1% of volume changes a by 0.33% and c by 0.34%.", "The integral of the spin density's size, which is 0.28 μB per atom, changes by −0.56% when squeezed and by +0.50% when stretched, so d ln m/d ln V is 0.26. The net moment changes by +0.009 and −0.009 μB per formula unit."]}, "run_times": {"this_property": ["r²SCAN relaxation in a fixed cell, 5 runs (5 atoms, 500 k-points, spin-polarised, 1 step): 8 to 13 s each on 16 vCPUs, summing to 50 s."]}}